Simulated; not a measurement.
{"formula": "CrCoRu", "space_group": "P2_1/m", "property": "magnetic ground state among collinear orders", "method": {"name": "r²SCAN", "program": "dft", "known_error": "On metals of V to Ni other than oxides and halides in our tests, it told rightly whether a magnet has a net moment or is an antiferromagnet in 82 of 96, made strong magnets' net moments 14% too large on average, and gave moments to 13 of 22 that have no magnetic order. Its competing phases and elements may have used any of our builds. Put on one zero, their energies agreed within 0.13 meV per atom in nine of ten, but about one magnetic run in fifty ended in another state."}, "notes": ["The moments are spins alone, and a site's is that within a sphere whose radius is about 0.4 of its atom's shortest bond.", "The polarisation is averaged over about 0.1 eV.", "Moments that are too large can reverse the polarisation's sign, as they do in iron.", "r²SCAN puts the magnetic metals Cr, Fe and Co too low in energy beside many of their compounds, so one that has been made can seem unstable, most of all where that element is among its competing phases.", "In our tests r²SCAN made most magnetic metals' net moments too large, a few by over half. A weak moment can be several times too large, and even a large one may not be real."], "caution": "Some of these results are doubtful; see the notes after them.", "structure": {"cell": {"a": 4.54, "b": 4.188, "c": 4.513, "beta": 119.61}, "sites": [["Cr", "2e", 0.176, 0.25, 0.1748], ["Co", "2e", 0.4978, 0.25, 0.8428], ["Ru", "2e", 0.8182, 0.25, 0.4953]], "relaxed_in": "r²SCAN", "starting_structure": "a calculated one from the Alexandria database"}, "values": {"magnetic_order": "ferrimagnetic", "kind_of_order_is_decided_in_this_method": true, "net_moment_μB_per_formula_unit": 0.23, "magnetisation_T": 0.073, "site_moments_μB": {"Cr": 2.36, "Co": -1.72, "Ru": -0.7}, "spin_polarisation_at_fermi_level_percent": 31, "list_of_orders": [{"order": "the ground state's order (spins opposed in none of the Co–Co pairs at 2.52 Å, all of the Co–Cr pairs at 2.56 Å, all at 2.62 Å and none of the Cr–Cr pairs at 2.63 Å)", "energy_meV_per_magnetic_atom": 0}, {"order": "spins opposed in none of the Co–Co pairs at 2.52 Å, all of the Co–Cr pairs at 2.56 Å, all at 2.62 Å and all of the Cr–Cr pairs at 2.63 Å", "energy_meV_per_magnetic_atom": 23}, {"order": "spins opposed in all of the Co–Co pairs at 2.52 Å, all of the Co–Cr pairs at 2.56 Å, none at 2.62 Å and all of the Cr–Cr pairs at 2.63 Å (1.3 μB on Co)", "energy_meV_per_magnetic_atom": 37}]}, "ground_state": {"method": "r²SCAN", "program": "dft", "energy_above_hull_meV_per_atom": 181}, "notes_on_the_results": {"notes": ["By their coarse meshes of k-points, the list's energies can be several meV off.", "Spins are parallel out to 2.52 Å, and opposed in all of the Co–Cr pairs at 2.56 Å and in all at 2.59 Å.", "This is the lowest state found from 28 collinear starts. The list's distances and energies, per Cr or Co atom, are from rougher runs with fewer k-points, on the structure relaxed from parallel spins. Some spins of a parallel start turned over by themselves, so there is no relaxed parallel state to compare with. The list leaves out further states, from +37 up.", "The ground state leaves out spin–orbit coupling, which is strong on Ru, and can change or remove the moments, and with them the order and any gap."]}}